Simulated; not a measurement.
{"formula": "Fr2MnV2O6Br2", "space_group": "Cmm2", "property": "effective masses", "method": {"name": "r²SCAN+U without spin–orbit coupling or phonons, as the bare bands' conductivity masses, averaged over each edge's carriers at 300 K", "program": "The DFT code and BoltzTraP2 26.3.1"}, "notes": ["A carrier's mass is the harmonic mean over directions.", "The distance to the next band is the least at one k-point, among the states within 0.1 eV of the edge.", "The masses are averaged over magnetic domains.", "Spin–orbit coupling on its heavy atoms can change the masses markedly.", "The moments are held in their order, which a real crystal may have lost at 300 K. Another order, even of nearly the same energy, can halve or double a heavy mass.", "Values are capped at 50 mₑ. A heavier mass is only rough, and the interpolation's noise can make it far too light.", "These masses can depend strongly on the U, and with the same U two codes differed by a quarter in one of our tests. Real carriers in such a crystal may hop as small polarons, which are left out.", "The remaining notes are on the crystal's structure and ground state.", "Nearly all the compounds of Fr from which the hull is built are copies of like elements' compounds, so a missing competing phase is likelier than usual.", "In our tests on oxides of divalent Mn or Ni, the gap in r²SCAN with a U was mostly too narrow, by up to 1.8 eV.", "r²SCAN+U can choose the wrong magnetic order, or give one to a crystal that really has none."], "caution": "Some of these results are doubtful; see the notes after them.", "structure": {"cell": {"a": 5.682, "b": 17.74, "c": 5.965}, "sites": [["Fr", "4e", 0, 0.3655, 0], ["Mn", "2a", 0, 0, 0.4853], ["V", "4e", 0, 0.1993, 0.4911], ["O", "4c", 0.25, 0.25, 0.3857], ["O", "4e", 0, 0.1106, 0.3956], ["O", "4e", 0, 0.2004, 0.7621], ["Br", "2a", 0, 0, 0.9194], ["Br", "2b", 0, 0.5, 0.477]], "relaxed_in": "r²SCAN+U (U = 1.7 eV on Mn and 1 eV on V)", "starting_structure": "a guess, made by putting other elements into another crystal's structure, with its cell estimated from like compounds, by learned potentials and a fit to DFT's volumes"}, "values": {"electron_mass_mₑ": 22, "electron_masses_by_direction_mₑ": {"along a": 12, "along b": 28, "along c": "over 50"}, "electron_density_of_states_mass_mₑ": 15, "effective_density_of_conduction_states_at_300_K_per_cm3": 1.5e+21, "distance_to_the_next_conduction_band_of_its_spin_eV": 0.0, "hole_mass_mₑ": 13, "hole_masses_by_direction_mₑ": {"along a": 7.7, "along c": 12, "along b": "over 50"}, "hole_density_of_states_mass_mₑ": 12, "effective_density_of_valence_states_at_300_K_per_cm3": 1.1e+21, "distance_to_the_next_valence_band_of_its_spin_eV": 0.16}, "ground_state": {"method": "r²SCAN+U", "program": "dft", "energy_above_hull_meV_per_atom": 13, "magnetic_order": "antiferromagnetic"}, "notes_on_the_results": {"notes": ["Electrons: 11.7 mₑ along a, 28.1 along b and 70 along c, with a harmonic mean of 22.2. Their density-of-states mass, with all bands and valleys, is 15.0 mₑ. At the edge's own wavevector, the next band of its spin lies 0.13 eV higher. Among the states within 0.1 eV of the edge, that vertical distance falls to zero.", "Holes: 7.69 mₑ along a, 11.9 along c and 89 along b, with a harmonic mean of 13.3. Their density-of-states mass, with all bands and valleys, is 12.1 mₑ. At the edge's own wavevector, the next band of its spin lies 0.58 eV lower. Among the states within 0.1 eV of the edge, that vertical distance falls to about 0.16 eV.", "The magnetic cell is twice as large as the crystal's primitive cell. That folds the bands, so the next band can be the same one, brought from another wavevector."], "on_the_method": {"known_error": "We have no test on magnets or on bands as narrow as its electrons' and holes', whose masses depend strongly on the functional and the U, and whose real carriers often hop as small polarons."}}, "run_times": {"this_property": ["r²SCAN+U single point with band energies, 6 runs (26 atoms, 96 k-points, spin-polarised): from 2.2 min (bands at 1 k-point) to 13 min (bands at 320 k-points) on 16 vCPUs (Intel Xeon), summing to 52 min.", "BoltzTraP2, band interpolation and Boltzmann transport (26 atoms, 12 bands, 484 irreducible k-points): 4 s on 4 vCPUs (AMD EPYC).", "Together these used 14 vCPU-hours."]}}